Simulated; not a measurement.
{"formula": "TiSn2V3(PO4)6", "space_group": "P1", "property": "band gap and magnetic moments under pressure", "method": {"name": "r²SCAN+U (U = 1.4 eV on Ti and 1 eV on V), from cells of slightly less and more volume with the shape and atoms relaxed, at 0 K", "program": "dft", "known_error": "In our tests of r²SCAN on nine mostly stiff crystals without moments, the gap's dE/d ln V was on average 1.0 eV from the measured one and its dE/dP 7 meV per GPa, though a soft crystal's error per GPa can be many times that, and those tests say nothing of a magnet's slopes."}, "notes": ["The slopes leave out spin–orbit coupling, which can change them.", "The remaining notes are on the crystal's structure and ground state.", "In our tests on oxides, the gap in r²SCAN with a U missed measured ones by 0.5 eV on average, and was about as often too wide as too narrow.", "r²SCAN+U can choose the wrong magnetic order, or give one to a crystal that really has none.", "With a U, an order of the d orbitals can distort a crystal far more than it really does."], "caution": "Some of these results are doubtful; see the notes after them.", "values": {"gap_slope_with_pressure_meV_per_GPa": null, "gap_slope_with_log_volume_eV": null, "least_direct_gap_slope_with_log_volume_eV": null, "log_moment_slope_with_log_volume": null, "hydrostatic_bulk_modulus_GPa": null}, "structure": {"cell": {"a": 8.348, "b": 8.365, "c": 9.163, "alpha": 62.86, "beta": 63.15, "gamma": 60.1}, "sites": [["Ti", "1a", 0, 0, 0], ["Sn", "1a", 0.3193, 0.3306, 0.0191], ["Sn", "1a", 0.8261, 0.8325, 0.5094], ["V", "1a", 0.1976, 0.1996, 0.4108], ["V", "1a", 0.5018, 0.5005, 0.4988], ["V", "1a", 0.7006, 0.7039, 0.903], ["P", "1a", 0.1046, 0.8174, 0.6929], ["P", "1a", 0.321, 0.6034, 0.1952], ["P", "1a", 0.3877, 0.11, 0.6897], ["P", "1a", 0.6026, 0.8877, 0.1908], ["P", "1a", 0.8166, 0.3907, 0.6905], ["P", "1a", 0.8809, 0.3215, 0.1951], ["O", "1a", 0.0009, 0.3804, 0.5429], ["O", "1a", 0.0646, 0.2794, 0.2341], ["O", "1a", 0.0765, 0.836, 0.8625], ["O", "1a", 0.0804, 0.0076, 0.549], ["O", "1a", 0.1494, 0.7872, 0.1527], ["O", "1a", 0.2224, 0.0769, 0.8509], ["O", "1a", 0.2777, 0.4265, 0.2284], ["O", "1a", 0.2998, 0.6618, 0.6446], ["O", "1a", 0.3419, 0.5899, 0.3592], ["O", "1a", 0.3775, 0.099, 0.5319], ["O", "1a", 0.3922, 0.3039, 0.6554], ["O", "1a", 0.4208, 0.0697, 0.2252], ["O", "1a", 0.5009, 0.5951, 0.0443], ["O", "1a", 0.5816, 0.9442, 0.7173], ["O", "1a", 0.5967, 0.7119, 0.3468], ["O", "1a", 0.6013, 0.8777, 0.0288], ["O", "1a", 0.6578, 0.4063, 0.6356], ["O", "1a", 0.7077, 0.3332, 0.355], ["O", "1a", 0.7495, 0.5839, 0.7246], ["O", "1a", 0.7827, 0.9233, 0.1512], ["O", "1a", 0.8375, 0.222, 0.8533], ["O", "1a", 0.8684, 0.5027, 0.0422], ["O", "1a", 0.9219, 0.1523, 0.1427], ["O", "1a", 0.9408, 0.758, 0.7182]], "relaxed_in": "r²SCAN+U (U = 1.4 eV on Ti and 1 eV on V)", "starting_structure": "a calculated one from the Materials Project"}, "ground_state": {"method": "r²SCAN+U", "program": "dft", "energy_above_hull_meV_per_atom": 30, "band_gap_eV": 0.59, "band_gap_with_spin_orbit_eV": 0.59, "magnetic_order": "ferromagnetic"}, "notes_on_the_results": {"notes": ["Under pressure the cell's shape doesn't follow smoothly, so the numbers that follow may be far off, and don't count as results. With 2% less and more volume (steps of 0.02 in ln V), and the shape and atoms relaxed, in the same magnetic order, the pressure changes by +0.66 and −1.76 GPa, which is a bulk modulus of 60.3 GPa. Each 1% of volume changes a by 0.33%, b by 0.37% and c by 0.26%, and the angles too. The r²SCAN+U gap changes by −89 meV when squeezed and by −61 meV when stretched. Those make no single slope. The squeezed side alone gives a dE/d ln V of 4.47 eV and the stretched side −3.06, and neither counts as a result. The least direct gap changes by −67 meV when squeezed and by −72 meV when stretched. Those make no single slope. The squeezed side alone gives a dE/d ln V of 3.34 eV and the stretched side −3.62, and neither counts as a result. The integral of the spin density's size, which is 0.15 μB per atom, changes by +0.04% when squeezed and by +0.57% when stretched. Those make no single slope, as where the spin state changes. The squeezed side alone gives a d ln m/d ln V of −0.02 and the stretched side 0.28, and neither counts as a result.", "Its elastic constants didn't settle whether the structure is mechanically stable, and these results are for it with its symmetry kept.", "The remaining notes are on the crystal's structure and ground state.", "The crystal's relaxation began in space group R3 with 36 atoms in the primitive cell, and didn't keep that symmetry."]}, "run_times": {"this_property": ["r²SCAN+U relaxation in a fixed cell, 11 runs (36 atoms, 100 k-points, spin-polarised): from 2.7 min (1 step) to 22 min (19 steps) on 16 vCPUs (AMD EPYC), summing to 2.1 h.", "r²SCAN+U single point with band energies, 3 runs (36 atoms, 100 k-points, bands at 50 k-points, spin-polarised): 2.2 to 2.7 min each on 16 vCPUs (AMD EPYC), summing to 7.4 min.", "Together these used 36 vCPU-hours."]}}